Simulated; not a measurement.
{"material": "amorphous SiO₂/largely crystalline HfO₂ with an oxide layer of 75% B and 25% Ti", "family": "dipole layers between amorphous silica and largely crystalline hafnia", "design": {"dopant": "B", "codopant": "Ti", "share": 25}, "added_cations_1e14_per_cm2": {"B": 5.44, "Ti": 1.81}, "method": "Learned potentials made this structure. NEP89 quenched the two films, and PET-MAD relaxed them, and then, with every mass set to 25 u, melted the middle of the stack at 5000 K, held it at 3200 K for 4.5 ps, cooled it to 1400 K in 9 ps and then to 100 K, and relaxed it. r²SCAN at 500 eV (PAW, Γ point, dipole correction) then relaxed it for up to 12 steps, towards 0.12 eV/Å. Atoms tagged 0 stayed where the potentials put them, and those tagged 2 moved as one body. The undoped stacks' and crystalline oxides' values were calculated beforehand in the DFT code, with the same PAW files. A threshold shift is the vacuum step of a blank, which is the same stack with a layer of HfO₂, less this stack's.", "check_against_measurements": "This method missed its check: for six elements, differences between mean shifts were 0.32 V off, where 0.25 was allowed and predicting no change gives 0.44. That supports a large change's direction, and not its size. The other quantities are unchecked. No measured shift was compared for B. Measured with Ti alone, in other stacks: about +0.25 V for 1 nm of its oxide (Maeng et al., Applied Physics Letters 96, 082905, 2010).", "limits": "There is no silicon channel, gate metal or fixed charge, and the layer was put at the interface by hand. The potentials have no explicit long-range electrostatics. PET-MAD's energies favour large dipoles more than r²SCAN's do, so it probably exaggerates differences between layers. The slab's free faces can set its gap. The melt's height is fixed by an assumed volume for each oxide, which the added thickness mostly repeats.", "note": "This is one small glass. Its step scatters from glass to glass by 0.6 to 1.2 V, depending on the layer, so only the mean of many is a prediction. A state's shares are as the DFT code divides it among the atoms, and another division would give other shares.", "zero_of_the_shifts": "The blank only adds HfO₂ to HfO₂, which should shift nothing, yet its vacuum step lies 0.26 ± 0.05 V from that of the stack with no layer, for an unknown cause. So the zero of these shifts is unsure by about that much, and those from the blank were mostly more negative than the measured ones. This layer's mean shift is negative from the blank and positive from the stack with no layer, so the calculation doesn't show which way it moves a threshold.", "threshold_shift_of_all_cells_V": {"mean": -0.088, "standard_error": 0.072, "cells": 128, "mean_from_the_stack_with_no_layer": 0.177}, "r2SCAN": {"vacuum_step_hafnia_less_silica_eV": -0.003, "slab_gap_eV": 1.808, "highest_filled_state_shares": {"O": 0.95, "Si": 0.0, "Hf": 0.05, "Ti": 0.0, "B": 0.0}, "lowest_empty_state_shares": {"O": 0.21, "Si": 0.02, "Hf": 0.01, "Ti": 0.75, "B": 0.0}, "threshold_shift_V": -1.624, "largest_force_left_eV_per_angstrom": 0.115, "dopants": {"B": {"effective_coordination_number": 3.07, "oxygen_bond_angstrom": 1.384, "share_of_its_oxygens_on_Si": 0.28, "share_of_its_oxygens_on_Hf": 0.61}, "Ti": {"effective_coordination_number": 4.23, "oxygen_bond_angstrom": 1.88, "share_of_its_oxygens_on_Si": 0.33, "share_of_its_oxygens_on_Hf": 0.44}}, "Si_O_Si_bridges": 43, "oxygens_on_one_Si": 10, "O_O_bonds": 0}, "structure_from_the_learned_potentials": {"cell_angstrom": [10.5, 10.5, 29.0], "elements": "O O O Si O Si Si Si O O O O O O Si O Si Si O O O O O O Si O Si O O Si Si Si O Si O O O Si Si O O O O O O O O Si O O O Si O Si O O O O O O Si O Si O Si O Si O Si O Si O O O O O O O Hf O O O O O O Hf Hf Hf O Hf O Hf O O Hf O O O O O O O O O O Hf O O Hf O O O O Hf O Hf Hf O O O O Hf O Hf O O Hf O O O Hf Hf O O Hf Hf Hf Hf O Hf Hf O O Hf Ti B O B O B O O Ti O O O O O B O B O B O O", "tags": "101000111111111001111000110001010101111100111011101011100000001001110000112112112122122211111222121211211222112211112222212112211111212222212221111111111111111111111", "positions_angstrom": [[5.583, 0.191, 12.272], [4.009, 0.845, 5.899], [1.35, 1.503, 11.979], [4.506, 9.771, 6.014], [3.148, 3.468, 6.366], [2.521, 4.906, 6.963], [3.292, 4.965, 9.897], [9.107, 2.976, 9.418], [7.817, 0.642, 10.903], [9.852, 5.931, 11.576], [9.591, 2.511, 12.633], [10.044, 10.052, 11.867], [1.878, 5.626, 10.339], [8.291, 7.128, 13.377], [3.844, 0.366, 14.697], [4.399, 2.02, 8.259], [7.486, 9.611, 6.206], [4.143, 2.119, 9.844], [3.427, 1.135, 13.333], [3.428, 0.852, 10.563], [7.57, 9.129, 12.294], [7.993, 0.663, 6.064], [10.472, 0.589, 6.449], [8.596, 8.468, 5.791], [6.185, 0.603, 10.815], [7.189, 6.41, 11.014], [9.773, 7.464, 6.347], [3.448, 8.718, 5.303], [9.188, 4.302, 8.476], [2.679, 0.656, 11.986], [3.411, 1.947, 6.962], [8.298, 6.038, 12.167], [0.634, 7.739, 5.458], [0.41, 2.729, 11.738], [2.069, 1.305, 7.62], [2.234, 9.6, 12.042], [0.472, 8.249, 13.411], [8.604, 9.76, 11.224], [0.964, 5.58, 11.674], [8.041, 3.191, 10.652], [2.666, 6.396, 6.255], [0.243, 10.16, 8.844], [8.771, 8.813, 9.935], [3.27, 3.391, 10.28], [1.092, 4.087, 12.259], [9.349, 5.873, 6.274], [5.778, 9.922, 9.848], [0.755, 8.967, 11.966], [0.67, 8.156, 10.524], [8.902, 1.745, 8.342], [5.654, 2.071, 10.448], [9.834, 4.478, 6.988], [4.695, 5.5, 10.479], [8.122, 3.065, 12.307], [0.04, 2.8, 10.159], [1.863, 9.152, 7.143], [10.144, 7.732, 7.924], [6.03, 9.548, 5.433], [9.42, 3.087, 6.183], [0.948, 4.583, 7.137], [9.185, 1.55, 6.742], [3.348, 5.159, 8.32], [5.667, 6.799, 10.511], [7.209, 9.273, 7.768], [2.166, 7.961, 6.029], [7.258, 2.055, 13.362], [10.247, 8.658, 9.251], [7.889, 4.588, 12.806], [1.078, 0.036, 7.504], [4.611, 9.432, 7.612], [5.838, 8.989, 8.566], [5.655, 7.423, 8.955], [5.497, 0.704, 14.942], [3.596, 2.854, 18.87], [1.68, 4.32, 23.645], [5.584, 2.427, 17.384], [0.426, 7.871, 20.013], [4.119, 0.811, 23.695], [4.565, 7.737, 13.544], [5.876, 0.651, 20.009], [1.715, 2.574, 21.688], [8.257, 0.723, 16.152], [1.679, 0.82, 23.641], [6.932, 7.815, 23.646], [0.52, 0.846, 19.977], [5.557, 4.315, 22.172], [0.308, 4.317, 22.169], [8.225, 6.064, 23.269], [0.9, 4.312, 19.983], [4.542, 0.946, 18.608], [0.748, 9.625, 18.01], [1.625, 6.191, 19.578], [8.824, 10.127, 18.804], [4.122, 4.313, 23.696], [5.556, 0.813, 22.172], [9.37, 0.816, 23.697], [1.398, 6.671, 15.023], [1.717, 9.565, 21.687], [8.323, 4.732, 18.755], [9.372, 4.315, 23.695], [8.02, 3.631, 16.673], [3.473, 9.791, 18.148], [9.688, 2.568, 21.879], [3.054, 1.024, 15.961], [8.196, 7.637, 19.118], [8.223, 9.563, 23.271], [9.693, 9.568, 21.882], [4.44, 2.563, 21.882], [7.126, 9.5, 19.561], [3.514, 7.483, 16.6], [6.967, 6.066, 21.686], [9.691, 6.066, 21.876], [3.07, 0.821, 20.034], [4.566, 8.023, 18.285], [5.792, 7.826, 20.031], [6.741, 2.505, 15.783], [8.222, 2.565, 23.272], [4.442, 9.562, 21.879], [6.968, 9.56, 21.688], [6.931, 4.317, 23.642], [1.681, 7.814, 23.639], [1.986, 9.647, 19.591], [1.718, 6.062, 21.683], [10.001, 0.84, 17.644], [9.466, 2.665, 18.252], [4.442, 6.063, 21.879], [0.306, 0.819, 22.172], [5.923, 9.538, 17.968], [0.768, 6.641, 17.714], [5.606, 4.5, 19.91], [9.883, 8.176, 18.138], [1.734, 2.451, 19.604], [9.373, 7.814, 23.692], [9.143, 8.982, 16.439], [0.308, 7.814, 22.167], [5.56, 7.813, 22.172], [2.972, 6.062, 23.268], [2.972, 2.565, 23.27], [4.122, 7.812, 23.696], [6.994, 5.996, 19.518], [2.973, 9.562, 23.27], [6.965, 2.564, 21.689], [6.928, 0.814, 23.642], [4.698, 4.312, 18.097], [2.365, 6.21, 16.552], [8.533, 9.926, 15.708], [3.693, 9.29, 14.448], [7.636, 8.351, 13.538], [3.01, 7.777, 19.615], [1.728, 1.18, 16.397], [1.519, 1.755, 17.656], [3.704, 4.752, 16.076], [6.737, 0.234, 13.614], [4.958, 7.745, 11.623], [6.311, 8.372, 14.086], [8.204, 9.626, 14.383], [1.804, 6.518, 12.71], [4.53, 5.881, 14.151], [1.192, 7.148, 13.794], [5.619, 3.912, 14.995], [4.62, 4.843, 15.03], [0.588, 0.796, 15.821], [8.629, 3.69, 17.93], [5.689, 6.196, 17.938], [2.976, 5.412, 18.317]]}, "structure_after_r2SCAN": {"cell_angstrom": [10.5, 10.5, 29.0], "elements": "O O O Si O Si Si Si O O O O O O Si O Si Si O O O O O O Si O Si O O Si Si Si O Si O O O Si Si O O O O O O O O Si O O O Si O Si O O O O O O Si O Si O Si O Si O Si O Si O O O O O O O Hf O O O O O O Hf Hf Hf O Hf O Hf O O Hf O O O O O O O O O O Hf O O Hf O O O O Hf O Hf Hf O O O O Hf O Hf O O Hf O O O Hf Hf O O Hf Hf Hf Hf O Hf Hf O O Hf Ti B O B O B O O Ti O O O O O B O B O B O O", "tags": "101000111111111001111000110001010101111100111011101011100000001001110000112112112122122211111222121211211222112211112222212112211111212222212221111111111111111111111", "positions_angstrom": [[5.664, 0.207, 12.27], [4.009, 0.845, 5.899], [1.392, 1.509, 11.954], [4.506, 9.771, 6.014], [3.148, 3.468, 6.366], [2.521, 4.906, 6.963], [3.305, 4.971, 9.9], [9.121, 2.975, 9.418], [7.863, 0.634, 10.838], [9.873, 5.956, 11.571], [9.635, 2.514, 12.618], [10.096, 10.066, 11.814], [1.879, 5.616, 10.316], [8.299, 7.139, 13.38], [3.909, 0.447, 14.657], [4.399, 2.02, 8.259], [7.486, 9.611, 6.206], [4.176, 2.122, 9.846], [3.505, 1.199, 13.277], [3.459, 0.85, 10.54], [7.634, 9.127, 12.262], [7.993, 0.663, 6.064], [10.472, 0.589, 6.449], [8.596, 8.468, 5.791], [6.231, 0.602, 10.802], [7.208, 6.396, 11.007], [9.773, 7.464, 6.347], [3.448, 8.718, 5.303], [9.188, 4.302, 8.476], [2.726, 0.67, 11.968], [3.411, 1.947, 6.962], [8.322, 6.052, 12.169], [0.634, 7.739, 5.458], [0.449, 2.733, 11.721], [2.069, 1.305, 7.62], [2.291, 9.611, 12.031], [0.522, 8.262, 13.373], [8.649, 9.765, 11.196], [0.977, 5.588, 11.659], [8.067, 3.192, 10.654], [2.666, 6.396, 6.255], [0.243, 10.16, 8.844], [8.799, 8.785, 9.929], [3.312, 3.398, 10.286], [1.116, 4.096, 12.243], [9.349, 5.873, 6.274], [5.784, 9.923, 9.845], [0.808, 8.986, 11.934], [0.73, 8.164, 10.496], [8.902, 1.745, 8.342], [5.692, 2.068, 10.427], [9.834, 4.478, 6.988], [4.696, 5.526, 10.484], [8.167, 3.077, 12.309], [0.063, 2.8, 10.142], [1.863, 9.152, 7.143], [10.144, 7.732, 7.924], [6.03, 9.548, 5.433], [9.42, 3.087, 6.183], [0.948, 4.583, 7.137], [9.185, 1.55, 6.742], [3.348, 5.159, 8.32], [5.688, 6.808, 10.519], [7.209, 9.273, 7.768], [2.166, 7.961, 6.029], [7.316, 2.059, 13.338], [10.27, 8.651, 9.251], [7.95, 4.598, 12.81], [1.078, 0.036, 7.504], [4.611, 9.432, 7.612], [5.838, 8.989, 8.566], [5.655, 7.423, 8.955], [5.553, 0.75, 14.928], [3.725, 2.985, 18.818], [1.832, 4.432, 23.579], [5.739, 2.516, 17.347], [0.574, 7.981, 19.944], [4.271, 0.923, 23.629], [4.622, 7.809, 13.557], [6.018, 0.744, 19.931], [1.868, 2.685, 21.622], [8.322, 0.807, 16.055], [1.831, 0.932, 23.575], [7.084, 7.926, 23.58], [0.662, 0.955, 19.888], [5.709, 4.426, 22.106], [0.461, 4.428, 22.103], [8.377, 6.175, 23.203], [1.046, 4.433, 19.914], [4.671, 1.07, 18.563], [0.907, 9.72, 17.947], [1.78, 6.303, 19.519], [8.969, 10.224, 18.762], [4.274, 4.425, 23.63], [5.709, 0.924, 22.107], [9.522, 0.928, 23.631], [1.544, 6.742, 14.984], [1.87, 9.676, 21.621], [8.469, 4.847, 18.667], [9.525, 4.427, 23.629], [8.166, 3.727, 16.592], [3.639, 9.898, 18.091], [9.84, 2.68, 21.813], [3.138, 1.144, 15.896], [8.355, 7.737, 19.063], [8.375, 9.675, 23.205], [9.845, 9.68, 21.816], [4.592, 2.675, 21.816], [7.264, 9.593, 19.496], [3.688, 7.563, 16.502], [7.119, 6.177, 21.62], [9.843, 6.177, 21.81], [3.206, 0.94, 19.973], [4.727, 8.115, 18.215], [5.936, 7.928, 19.959], [6.894, 2.57, 15.759], [8.374, 2.677, 23.206], [4.594, 9.674, 21.813], [7.12, 9.671, 21.622], [7.084, 4.429, 23.576], [1.833, 7.926, 23.573], [2.145, 9.754, 19.528], [1.87, 6.174, 21.617], [10.145, 0.928, 17.633], [9.608, 2.771, 18.187], [4.594, 6.174, 21.813], [0.458, 0.93, 22.106], [6.099, 9.586, 17.884], [0.936, 6.745, 17.652], [5.764, 4.608, 19.847], [10.043, 8.268, 18.087], [1.868, 2.574, 19.545], [9.525, 7.925, 23.626], [9.313, 9.125, 16.396], [0.461, 7.926, 22.101], [5.712, 7.924, 22.106], [3.125, 6.174, 23.202], [3.124, 2.676, 23.204], [4.274, 7.924, 23.63], [7.149, 6.107, 19.457], [3.125, 9.673, 23.204], [7.117, 2.675, 21.623], [7.081, 0.925, 23.576], [4.858, 4.409, 18.052], [2.53, 6.296, 16.51], [8.654, 10.017, 15.648], [3.739, 9.374, 14.425], [7.694, 8.395, 13.52], [3.162, 7.888, 19.542], [1.82, 1.307, 16.34], [1.65, 1.875, 17.602], [3.86, 4.836, 16.03], [6.793, 0.241, 13.642], [5.016, 7.772, 11.637], [6.365, 8.482, 14.075], [8.308, 9.658, 14.337], [1.84, 6.521, 12.672], [4.709, 5.952, 14.112], [1.268, 7.178, 13.759], [5.754, 3.956, 14.94], [4.783, 4.905, 14.99], [0.672, 0.926, 15.775], [8.774, 3.795, 17.856], [5.846, 6.293, 17.875], [3.146, 5.537, 18.264]]}, "run_times": ["melt and quench of 2 cells with the learned potential PET-MAD, 64 runs (165 atoms): 2,406 to 5,073 s each on 4 vCPUs (AMD EPYC, Intel Xeon).", "r²SCAN relaxation, 128 runs (165 atoms): 118 to 1,093 s each on 16 vCPUs (AMD EPYC, Intel Xeon).", "HSE06 single point, 4 runs (165 atoms): 463 to 652 s each on 16 vCPUs (AMD EPYC, Intel Xeon)."]}